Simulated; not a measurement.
{"formula": "KOs2O6", "space_group": "Fd-3m", "property": "sound speeds, the Debye temperature, and rough estimates of the thermal conductivity", "method": {"name": "Christoffel's equation for sound, starting from the crystal as relaxed in LAK", "program": "VASP 6.6.1", "run_in": "LAK", "by_quantity": ["Debye temperature, longitudinal speed of sound, transverse speed of sound: LAK, from the elastic constants"], "in_general": "The elastic constants, from strained cells in the ground state's own method, give the speeds and the Debye temperature. Cahill's model gives the conductivity of a glass, and Slack's formula a rough one for the crystal, with no scattering calculated and the anharmonicity guessed from Poisson's ratio. In our test on 51 measured crystals, with r²SCAN's elastic constants, Slack's was typically off by a factor of 2.6, either way. The ground state's own program gives the stresses. Our own scripts fit the elastic constants to them, and apply the published formulas.", "caveats": ["The ground state's runs didn't search the filling of the open d or f shell, so a state of lower energy, perhaps with a gap, may have been missed."]}, "caution": "Some of these results are doubtful; see the notes after them.", "structure": {"origin_choice": 2, "cell": {"a": 10.16}, "sites": [["K", "8a", 0.125, 0.125, 0.125], ["Os", "16d", 0.5, 0.5, 0.5], ["O", "48f", 0.4315, 0.125, 0.125]], "relaxed_in": "LAK", "starting_structure": "a measured one from the Crystallography Open Database"}, "values": {"longitudinal_sound_speed_of_a_polycrystal_in_km/s": 5.94, "shear_sound_speed_of_a_polycrystal_in_km/s": 3.48, "Debye_mean_of_the_sound_speeds_in_km/s": 3.86, "highest_sound_speed_in_any_direction_in_km/s": 6.1, "lowest_sound_speed_in_any_direction_in_km/s": 3.22, "acoustic_impedance_of_a_polycrystal_in_MRayl": 38.8, "Debye_temperature_from_the_elastic_constants_in_K": 470, "least_lattice_thermal_conductivity_at_300_K_by_Cahill's_model_in_W/(m_K)": 1.04, "lattice_thermal_conductivity_at_300_K_by_Slack's_formula_in_W/(m_K)": null}, "notes_on_the_results": {"notes": ["Sound, from the elastic constants by VASP's LAK: in a polycrystal 5.94 km/s lengthwise and 3.48 in shear, from a bulk modulus of 125 GPa, a shear modulus of 79.3 GPa and a density of 6.53 g/cm³. Its acoustic impedance is 38.8 MRayl.", "The three waves' speeds in km/s are 5.74, 3.68 and 3.68 along a. Over all directions they range from 3.22 to 6.10.", "Debye temperature: 470 K, from a mean speed of 3.86 km/s, which is over the single crystal's directions and weights the slowest waves most.", "Cahill's model gives 1.04 W/(m K) at 300 K for the conductivity that its lattice would have as a glass, which is roughly the least that it could have.", "In LAK it is a metal, whose electrons carry and scatter heat, so Slack's estimate is left out.", "A strain moves atoms by up to 0.07 Å, so a constant may depend on the strain's size."]}, "run_times": {"this_calculation": ["The learned potential PET-OMat, finite-difference Hessian to precondition DFT's relaxation, 5 runs (18 atoms): 10 to 16 s each on 4 vCPUs (AMD EPYC), summing to 67 s.", "VASP, LAK relaxation in a fixed cell for the elastic constants, 5 runs (18 atoms, 8×8×8 k-mesh, spin-polarised): from 13 min (3 steps) to 1.9 h (10 steps) on 32 vCPUs, summing to 5.9 h.", "VASP, LAK single point for the elastic constants (18 atoms, 8×8×8 k-mesh, spin-polarised): 19 min on 16 vCPUs (AMD EPYC).", "Together these used 195 vCPU-hours."]}}